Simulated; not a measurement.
{"formula": "ZnAl2Te4", "space_group": "I-4", "property": "infrared spectrum", "method": {"name": "r²SCAN+rVV10, from the harmonic vibrations at Γ and the Born charges, with the response to a field in r²SCAN", "program": "dft", "known_error": "In our tests of r²SCAN on 200 measured infrared and Raman lines of 41 crystals, half of the frequencies were within 1.6% and nine in ten within 7%, soft ones worst, but no intensity was compared with a measurement."}, "notes": ["By symmetry, the optical modes are 3A, seen in Raman spectra alone; and 5B + 5E, seen in both Raman and infrared spectra.", "Only a few kinds of bond are examined in naming a mode's motion, so it may also stretch others.", "The lines are at their harmonic, transverse frequencies. Stability away from Γ wasn't calculated. Intensities are areas, averaged over directions and for a mole of the formula as it's written. A relative one has the largest as 100, and is null where symmetry forbids the line. Brackets give the direction of the field that is absorbed. Only the main shares of the kinetic energy are given.", "The values leave out spin–orbit coupling.", "The remaining notes are on the crystal's structure and ground state.", "The gap in r²SCAN+rVV10 is typically 20 to 30% too narrow, by our tests.", "With spin–orbit coupling a gap in r²SCAN+rVV10 is usually too narrow, so it needn't be nearer the real one than the gap without."], "caution": "Some of these results are doubtful; see the notes after them.", "structure": {"cell": {"a": 6, "c": 11.829}, "sites": [["Zn", "2a", 0, 0, 0], ["Al", "2b", 0, 0, 0.5], ["Al", "2c", 0, 0.5, 0.25], ["Te", "8g", 0.2349, 0.2617, 0.6328]], "relaxed_in": "r²SCAN+rVV10", "starting_structure": "a calculated one from the Materials Project"}, "values": {"infrared_active_lines": 10, "strongest_line_cm-1": 321, "its_intensity_km_per_mol": 493, "total_intensity_km_per_mol": 1765, "highest_polar_longitudinal_frequency_cm-1": 338, "lines": [{"frequency_cm-1": 64, "symmetry": "E (⊥ c)", "relative_intensity": 1, "raman_active": true, "kinetic_energy": "Te 78%, Zn 18%"}, {"frequency_cm-1": 81, "symmetry": "B (∥ c)", "relative_intensity": 0, "raman_active": true, "kinetic_energy": "Te 62%, Zn 29%"}, {"frequency_cm-1": 88, "symmetry": "E (⊥ c)", "relative_intensity": 0, "raman_active": true, "kinetic_energy": "Te 83%"}, {"frequency_cm-1": 101, "symmetry": "B (∥ c)", "relative_intensity": 2, "raman_active": true, "kinetic_energy": "Te 92%"}, {"frequency_cm-1": 106, "symmetry": "A", "relative_intensity": null, "raman_active": true, "kinetic_energy": "Te 100%"}, {"frequency_cm-1": 133, "symmetry": "A", "relative_intensity": null, "raman_active": true, "kinetic_energy": "Te 100%"}, {"frequency_cm-1": 149, "symmetry": "A", "relative_intensity": null, "raman_active": true, "kinetic_energy": "Te 100%"}, {"frequency_cm-1": 165, "symmetry": "E (⊥ c)", "relative_intensity": 38, "raman_active": true, "kinetic_energy": "Zn 65%, Te 35%", "motion": "stretches Zn–Te"}, {"frequency_cm-1": 181, "symmetry": "B (∥ c)", "relative_intensity": 14, "raman_active": true, "kinetic_energy": "Zn 58%, Te 42%", "motion": "stretches Zn–Te"}, {"frequency_cm-1": 275, "symmetry": "B (∥ c)", "relative_intensity": 99, "raman_active": true, "kinetic_energy": "Al 84%, Te 16%", "motion": "stretches Al–Te"}, {"frequency_cm-1": 292, "symmetry": "E (⊥ c)", "relative_intensity": 92, "raman_active": true, "kinetic_energy": "Al 86%", "motion": "stretches Al–Te"}, {"frequency_cm-1": 321, "symmetry": "E (⊥ c)", "relative_intensity": 100, "raman_active": true, "kinetic_energy": "Al 90%", "motion": "stretches Al–Te"}, {"frequency_cm-1": 330, "symmetry": "B (∥ c)", "relative_intensity": 11, "raman_active": true, "kinetic_energy": "Al 91%", "motion": "stretches Al–Te"}]}, "ground_state": {"method": "r²SCAN+rVV10", "program": "dft", "energy_above_hull_meV_per_atom": 0, "magnetic_order": "none"}, "notes_on_the_results": {"notes": ["The second strongest line, at 275 cm⁻¹, is 99% as strong as the strongest, so a small error could make them change places.", "The Born charges, as means over directions and each element's atoms, are 2.05 for Zn, 2.40 for Al and −1.71 for Te. A line's dipole needn't follow from the mean Born charges, since their principal values run from −2.21 to −0.89 for Te."]}, "run_times": {"this_property": ["r²SCAN+rVV10 finite-difference Γ-point phonons with their ground state (7 atoms, 75 k-points): 41 s on 16 vCPUs (AMD EPYC).", "r²SCAN DFPT permittivity and Born charges with their ground state (7 atoms, 75 k-points, 7×7×7 k-mesh for the density and further k-points of its own for the field's response): 25 s on 16 vCPUs (AMD EPYC).", "Together these used 18 vCPU-minutes."]}}